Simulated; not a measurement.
{"formula": "HfPtSi", "space_group": "Pnma", "property": "electric field gradients and quadrupole couplings", "method": {"name": "r²SCAN", "program": "dft", "known_error": "In our tests on 74 crystals, 83 quadrupole couplings of various elements lay typically 10% from the measured ones, and within 25% four times in five, though small ones can be far off."}, "notes": ["The gradients are for atoms at rest. Vzz is the tensor's principal value of largest size. A coupling is the size of eQVzz/h, for the isotope's tabulated quadrupole moment Q (Stone, IAEA, INDC(NDS)-0833, 2021).", "Spin–orbit coupling is left out, which can move the gradients at and beside Hf and Pt. In our tests it moved some heavy elements' by next to nothing, and Bi's in Bi₂Se₃ by over half."], "caution": "Some of these results are doubtful; see the notes after them.", "structure": {"cell": {"a": 6.565, "b": 3.887, "c": 7.524}, "sites": [["Hf", "4c", 0.0251, 0.25, 0.177], ["Pt", "4c", 0.145, 0.25, 0.5656], ["Si", "4c", 0.2611, 0.25, 0.8776]], "relaxed_in": "r²SCAN", "starting_structure": "a measured one from the Crystallography Open Database"}, "values": {"sites": {"Hf": {"Vzz_1e21_V_per_m2": -9.29, "asymmetry": 0.01, "Vzz_axis": "towards a neighbouring Pt", "isotope": "177Hf", "quadrupole_coupling_size_MHz": 757, "highest_NQR_line_MHz": 162}, "Pt": {"Vzz_1e21_V_per_m2": null}, "Si": {"Vzz_1e21_V_per_m2": 1.89, "asymmetry": 0.06}}}, "ground_state": {"method": "r²SCAN", "program": "dft", "energy_above_hull_meV_per_atom": 0, "magnetic_order": "none"}, "notes_on_the_results": {"notes": ["In 10²¹ V/m², Vzz comes out as −8.39 (asymmetry 0.36) at Pt. That isn't given as a value, since this run lacks the harder PAW data that we use for that element.", "Among the atoms of Hf, Vzz lies along 2 different directions.", "At Si, a coarser mesh of k-points may change the gradient by up to a quarter, or by 0.04 × 10²¹ V/m² where it is small."]}, "run_times": {"this_property": ["r²SCAN single point with electric field gradients, 2 runs (12 atoms): 10 s (480 k-points) and 13 s (924 k-points) on 16 vCPUs (AMD EPYC)."]}}